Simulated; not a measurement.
{"formula": "CaNiSn2", "space_group": "P2_1/m", "property": "relaxed structure and formation energy", "method": {"name": "r²SCAN", "program": "dft", "known_error": "On alloys and other crystals with few anions or none in our tests, it missed measured formation enthalpies by 0.05 eV per atom and volumes by 1.5% on average. Its competing phases and elements may have used any of our builds. Put on one zero, their energies agreed within 0.13 meV per atom in nine of ten, but about one magnetic run in fifty ended in another state."}, "notes": ["A learned potential took the relaxation's first steps, and DFT finished it. No distortion of lower symmetry was looked for, except any that an order of spins or orbitals brings, so the crystal may be unstable against one.", "The values with spin–orbit coupling rest on a further run, with no atom moved. All the others leave it out.", "The hull is built from a list of measured and predicted phases of these elements, in the same method. Most of those were relaxed by a learned potential and then loosely by DFT, which in a few left the potential's cell as it was.", "In our tests the cohesive energies of 22 transition metals missed by 0.4 eV per atom on average, and a compound carries its elements' errors in proportion.", "The states at the Fermi level are averaged over about 0.1 eV.", "A label such as Sn1 counts that element's sites, in the structure's order.", "The formation energy is relative to fcc Ca, ferromagnetic fcc Ni and grey Sn.", "r²SCAN puts grey tin, the reference for Sn, about 0.1 eV per atom too far below white tin, the metal (against the real difference in Mehl et al., arXiv:2010.07168). So a metal's formation energy can be about 0.1 eV too high for each Sn atom, as our fit to measured intermetallics also finds, with a wide scatter. That changes its energy above the hull only where elemental Sn is a competing phase."], "values": {"formation_energy_eV_per_atom": -0.475, "energy_above_hull_meV_per_atom": 10, "cohesive_energy_eV_per_atom": 3.79, "band_gap_eV": 0.0, "states_at_fermi_level_per_eV_per_atom": 0.42, "unenhanced_sommerfeld_coefficient_mJ_per_K2_per_mol_of_atoms": 0.98, "density_g_per_cm3": 6.09, "volume_Å3_per_atom": 22.92, "magnetic_order": "none", "formation_energy_with_spin_orbit_eV_per_atom": -0.475, "band_gap_with_spin_orbit_eV": 0.0, "states_at_fermi_level_with_spin_orbit_per_eV_per_atom": 0.41, "dimensions_of_bonding": 3, "is_polar": false, "nearest_neighbours_Å": {"Ni–Sn": 2.47, "Ca–Sn": 3.36}, "neighbours": {"Ca": "10 Sn at 3.36 to 3.71 Å and 4 Ni at 3.38 Å", "Ni": "5 Sn (1 at 2.47, 2 at 2.57 and 2 at 2.59 Å) and 4 Ca at 3.38 Å", "Sn1": "1 Ni at 2.47 Å, 2 Sn at 2.82 Å and 6 Ca (4 at 3.36, 1 at 3.68 and 1 at 3.71 Å)", "Sn2": "4 Ni (2 at 2.57 and 2 at 2.59 Å), 4 Sn (2 at 3.13 and 2 at 3.14 Å) and 4 Ca (2 at 3.40 and 2 at 3.42 Å) [distorted cuboctahedron]"}, "lowest_mixture_of_other_formulas": [{"formula": "Ni6Sn5", "space_group": "C2/c", "share_of_atoms": 0.458, "formation_energy_eV_per_atom": -0.226, "structure_is_from": "our own calculations"}, {"formula": "CaSn", "space_group": "Cmcm", "share_of_atoms": 0.417, "formation_energy_eV_per_atom": -0.75, "structure_is_from": "the Materials Project"}, {"formula": "CaSn2", "space_group": "R-3m", "share_of_atoms": 0.125, "formation_energy_eV_per_atom": -0.548, "structure_is_by_analogy": true}], "energy_above_that_mixture_meV_per_atom": 10}, "structure": {"cell": {"a": 4.441, "b": 4.426, "c": 9.584, "beta": 103.27}, "sites": [["Ca", "2e", 0.1126, 0.25, 0.2226], ["Ni", "2e", 0.3204, 0.25, 0.6418], ["Sn", "2e", 0.4505, 0.25, 0.9064], ["Sn", "2e", 0.7493, 0.25, 0.4984]], "relaxed_in": "r²SCAN", "before_relaxation": {"source": "a calculated one from the Alexandria database", "space_group": "P2_1/m", "cell": {"a": 4.453, "b": 4.456, "c": 9.695, "beta": 101.92}, "sites": [["Ca", "2e", 0.1296, 0.25, 0.2252], ["Ni", "2e", 0.3175, 0.25, 0.6443], ["Sn", "2e", 0.4218, 0.25, 0.9076], ["Sn", "2e", 0.7507, 0.25, 0.4989]]}}, "notes_on_the_results": {"notes": ["The crystal's structure is within 0.1 Å of space group Cmcm.", "Another structure of this formula, one built by analogy with a form of CaPdSn₂, in space group Cmcm too, lies 2 meV per atom below the crystal, which counts as a tie, and its volume is about 5% smaller.", "No lower state came from starting with parallel or opposed spins."]}, "run_times": {"relaxation_and_ground_state": ["The learned potential PET-OMat, first guess at the structure, which DFT may not use (8 atoms): 6 s on 4 vCPUs (AMD EPYC).", "r²SCAN single point, 10 runs (8 atoms): from 17 s (192 k-points, light settings) to 39 s (168 k-points, spin-polarised, light settings) on 4 vCPUs (Intel Xeon), summing to 4.1 min.", "r²SCAN single point, 4 runs (16 atoms, spin-polarised, light settings): from 9 s (90 k-points) to 32 s (96 k-points) on 16 vCPUs, summing to 81 s.", "r²SCAN relaxation, 3 runs (8 atoms): from 13 s (210 k-points, 4 steps) to 14 s (504 k-points, 5 steps) on 16 vCPUs, summing to 41 s.", "r²SCAN single point with band energies (8 atoms, 252 k-points, bands at 378 k-points): 17 s on 16 vCPUs (Intel Xeon).", "r²SCAN single point with density of states (8 atoms, 96 k-points, 768-point k-mesh for the density of states): 22 s on 16 vCPUs (Intel Xeon).", "r²SCAN+SOC single point with density of states (8 atoms, 96 k-points, 768-point k-mesh for the density of states): 23 s on 16 vCPUs (AMD EPYC).", "Together these used 66 vCPU-minutes."]}}